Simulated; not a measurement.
{"property": "core-level binding energies and their shifts (XPS)", "surface": "bare monoclinic HfO₂(-111)", "species": "What this step leaves on the surface.", "step": "Dissociative adsorption, on bare monoclinic HfO₂(-111): HfCp(NMe₂)₃ dissociates at its bond to NMe₂", "equation": "HfCp(NMe₂)₃ → Hf(C₅H₅)(NMe₂)₂* + NMe₂*", "notation": "A star marks what is bound to the surface. Cp is cyclopentadienyl and NMe₂ is dimethylamido.", "molecules": ["HfCp(NMe₂)₃, (cyclopentadienyl)tris(dimethylamido)hafnium"], "structure_from": "r²SCAN+rVV10 in our DFT code relaxed it, after a search with a learned potential. In that functional the step's energy is -3.90 eV, where a negative one is downhill. That doesn't show that the step occurs, and the product may have lower forms.", "series": ["Core levels after a step on several surfaces: HfCp(NMe₂)₃ dissociates at its bond to NMe₂, changing the surface", "Core levels after a step on bare monoclinic HfO₂(-111): M(C₅H₅)(NMe₂)₃ dissociates at its bond to NMe₂, changing the central atom M", "Core levels after a step on bare monoclinic HfO₂(-111): a precursor of Hf dissociates at its bond to NMe₂, changing the rest of the precursor"], "slab": "The slab was cut from the bulk crystal, with 3 trilayers, of which the lowest is held. Its back is bare and relaxed. Here its cell has 72 O, 37 Hf, 11 C, 23 H and 3 N in all, on 1.31 nm², which makes 0.76 of the added species per nm².", "definition": "A binding energy is the energy that takes one electron out of that atom's core shell, with the other electrons relaxed and the nuclei held, as in the main line of an X-ray photoelectron spectrum (XPS). It counts from the clean face's vacuum level, with the substrate's own lines held where they are on the clean face, as spectra are aligned in practice. A measured spectrum counts from the sample's Fermi level, and so lies several eV lower, so it's the distances between the lines here, the substrate's included, that compare with one. A shift is this line less the other, so that a positive one is a higher binding energy. Its initial-state part is the change in the depth of the shell's Kohn–Sham level without a hole, and its final-state part is the rest, which is negative where the hole is better screened. Satellites, multiplets and vibrations are left out.", "method": "Plane-wave PAW DFT in VASP 6.6.1, in r²SCAN, HSE06 and PBEsol, all on that one structure, with a cutoff of 450 eV, real-space projectors, Gaussian smearing of 0.05 eV, the Γ point, and the Coulomb kernel cut off across the vacuum. The PAW files are O, Hf_sv_GW, C, H and N_GW. Each energy is the difference of two self-consistent total energies, with and without the hole (ΔSCF). The hole is spherical and has no spin, and the rest of the core is frozen. The runs have no spin. The electron leaves the slab. Our own classical correction turns the thin slab, with a hole in every cell, into a thick solid with one hole. It treats the hole as a charge in a layered dielectric (after Komsa and Pasquarello, Phys. Rev. Lett. 110, 095505, 2013), whose permittivity is the slab's own answer to a field in r²SCAN. With a hole the bands' fillings are held, with few or no empty bands, so VASP's warnings of too few bands and of their order are expected. The energy is minimised until a step gains under 3 meV, or for at most 16 steps (twice, if those still gain over 30), in PBEsol from the ground state's orbitals, and then in each other functional from the last one's. That aims at the state which grows out of the ground state, though where the hole pulls an empty level down, electrons can drift into it. Charges are Bader's, from critic2, and count the hole's own. They're only a rough guide to a shift, since a hole makes its atom's basin swell, and the border between two atoms of one element moves easily. So a species' gain of Bader electrons overstates what the hole draws from the slab, most of all where its atom is bonded to the surface. A bond here is a distance within about 0.4 Å of the sum of two covalent radii.", "scale": "The calculation gives only differences, so each functional is made to match one measured line of each element, which no shift depends on: Hf 4f7/2 at 14.2 eV from the Fermi level in hafnium (as given by the X-Ray Data Booklet), with HSE06 made to match r²SCAN on HfCl4 gas instead; N 1s at 405.52 eV in NH3 gas (as given by Jana and Herbert, 2023); C 1s at 290.84 eV in CH4 gas (as given by Wang and Chong, 2025); O 1s at 539.9 eV in H2O gas (as given by Ozaki et al., 2016). ", "known_errors": "Our lab check was on OH, water and small molecules on oxides, half of them on TiO₂. r²SCAN missed 14 measured shifts between two lines of one element in one sample by 0.30 eV on average, or 11% of their mean size (HSE06 by 0.31 eV and PBEsol by 0.29 eV), and by 1.1 at most, and had the right sign in 14 of the 14 of 0.2 eV or more. It missed 4 distances between lines of unlike elements by 0.34 eV on average, or 0.16% (HSE06 by 0.26 eV and PBEsol by 0.53 eV), and by 0.5 at most. That met our own marks. It had no case like this one, with such a species on this sort of substrate, so these values' errors may be larger. A transition metal's own line in a compound is less sure: r²SCAN missed 6 measured shifts of Ti, Cr, Fe and Co between gases by 0.45 eV on average, or 18% (HSE06 by 0.30 eV). The scale of Hf is set in a metallic crystal, and carries over to other materials less well. On such scales r²SCAN's binding energies of gases were off from measurements by -0.1 to +0.1 eV for Sn, -1.2 to -0.3 eV for Ti, -1.1 to -0.3 eV for Cr, +0.3 to +0.4 eV for Fe and +0.2 to +0.9 eV for Co (at most 0.3%), and no other element was tested. A distance between such a line and another element's has that error too, and shifts between like compounds should be surer. On the molecules by which we chose the PAW files, r²SCAN's shifts differed on average from those of all-electron PySCF, whose whole core relaxes, by 0.04 eV for Hf (2%; 3 molecules; 0.25 eV in the final-state part alone), 0.04 eV for N (1%; 8 molecules; 0.02 eV in the final-state part alone), 0.05 eV for C (1%; 10 molecules; 0.03 eV in the final-state part alone) and 0.03 eV for O (2%; 8 molecules; 0.05 eV in the final-state part alone). In tests on a few insulators and semiconductors, a line moved by 0.03 eV on average and 0.16 at most with the holes twice as far apart, at the same coverage (21 holes, in PBEsol); by 0.03 eV on average and 0.10 at most with a thicker slab (9 holes, in PBEsol); by 0.01 eV on average and 0.08 at most with a finer k-mesh (15 holes, in PBEsol); by 0.03 eV on average and 0.13 at most with a cutoff of 600 eV and exact projectors (9 holes, in r²SCAN). Between our thin slabs of one compound, the distance of the substrate's own lines from each other varies by up to about 0.4 eV (0.7 in SrTiO₃). No shift of a surface species from a free molecule was checked against measurements, and such a one also has the error of the face's vacuum level. The lines are for this coverage, and include the field of the species in the other cells. In three PBEsol tests outside metals, a quarter of the coverage moved a line by 0.14 to 0.37 eV, or 14 to 27% of the species' change to the vacuum level. A line also depends on its structure: bonds 0.02 Å shorter moved one molecule's Hf 4f by 0.22 eV.", "substrate": {"about": "Its own lines are of a hole on one atom near the clean slab's middle, which is only 4 Å under its outermost atoms, moved by their initial-state shifts to the mean of that element's atoms there.", "binding_energy_eV": {"Hf 4f7/2": {"r²SCAN": 21.57, "HSE06": 21.54, "PBEsol": 21.24}, "O 1s": {"r²SCAN": 535.48, "HSE06": 535.48, "PBEsol": 535.65}}, "standard_deviation_of_those_atoms'_levels_in_r²SCAN_eV": {"Hf": 0.1, "O": 0.33}, "electronic_permittivity_in_the_slab's_middle_in_r²SCAN": 4.5, "change_of_the_vacuum_level_from_the_clean_face's_in_r²SCAN_eV": -0.77}, "lines": [{"line": "Hf 4f7/2", "atom": "Hf1", "which_is": "Hf in C9H17HfN2, bonded to 2 N and 5 C, and to 3 O of the surface", "atoms_like_it_with_itself": 1, "bond_lengths_ang": {"N": [2.24, 2.25], "C": [2.53, 2.53, 2.53, 2.54, 2.55], "surface O": [2.0, 2.29, 2.49]}, "height_over_the_clean_face's_outermost_heavy_atom_ang": 1.2, "binding_energy_eV": {"r²SCAN": 21.66, "HSE06": 21.6, "PBEsol": 21.36}, "shifts": [{"from": "the substrate's own line", "eV": {"r²SCAN": 0.09, "HSE06": 0.07, "PBEsol": 0.12}, "initial-state_part_in_r²SCAN_eV": 0.28, "final-state_part_in_r²SCAN_eV": -0.19}, {"from": "free HfCp(NMe2)3's Hf bonded to 3 N and 5 C", "eV": {"r²SCAN": 1.21, "HSE06": 1.22, "PBEsol": 1.19}, "initial-state_part_in_r²SCAN_eV": 2.19, "final-state_part_in_r²SCAN_eV": -0.98}], "in_r²SCAN": {"bader_charge_without_and_with_the_hole_e": [2.41, 2.39], "species'_gain_of_bader_electrons_with_the_hole": 0.38, "correction_for_the_hole's_images_already_included_eV": 2.62}}, {"line": "N 1s", "atom": "N2", "which_is": "N in C2H6N, bonded to 2 C, and to Hf of the surface", "atoms_like_it_with_itself": 1, "bond_lengths_ang": {"C": [1.45, 1.45], "surface Hf": [2.08]}, "height_over_the_clean_face's_outermost_heavy_atom_ang": 1.3, "binding_energy_eV": {"r²SCAN": 402.13, "HSE06": 402.13, "PBEsol": 402.34}, "shifts": [{"from": "free HfCp(NMe2)3's N bonded to 2 C and Hf (the mean of 3 such atoms, at 402.88 eV in r²SCAN, which lie from 402.71 to 402.98)", "eV": {"r²SCAN": -0.75, "HSE06": -0.74, "PBEsol": -0.74}, "initial-state_part_in_r²SCAN_eV": 0.28, "final-state_part_in_r²SCAN_eV": -1.03}], "in_r²SCAN": {"bader_charge_without_and_with_the_hole_e": [-1.29, -1.19], "species'_gain_of_bader_electrons_with_the_hole": 0.28, "correction_for_the_hole's_images_already_included_eV": 2.57}}, {"line": "C 1s", "atom": "C3", "which_is": "C in C9H17HfN2, bonded to 3 H and N", "atoms_like_it_with_itself": 4, "bond_lengths_ang": {"H": [1.09, 1.1, 1.1], "N": [1.47]}, "height_over_the_clean_face's_outermost_heavy_atom_ang": 2.1, "binding_energy_eV": {"r²SCAN": 290.76, "HSE06": 290.8, "PBEsol": 290.73}, "shifts": [{"from": "free HfCp(NMe2)3's C bonded to 3 H and N", "eV": {"r²SCAN": 0.01, "HSE06": 0.03, "PBEsol": 0.0}, "initial-state_part_in_r²SCAN_eV": 1.04, "final-state_part_in_r²SCAN_eV": -1.03}], "in_r²SCAN": {"bader_charge_without_and_with_the_hole_e": [0.32, -0.8], "species'_gain_of_bader_electrons_with_the_hole": 0.16, "range_of_the_like_atoms'_initial-state_shifts_from_this_one_eV": [-0.03, 0.28], "correction_for_the_hole's_images_already_included_eV": 2.67}}, {"line": "N 1s", "atom": "N4", "which_is": "N in C9H17HfN2, bonded to 2 C and Hf, and to Hf of the surface", "atoms_like_it_with_itself": 2, "bond_lengths_ang": {"C": [1.46, 1.47], "Hf": [2.24], "surface Hf": [2.29]}, "height_over_the_clean_face's_outermost_heavy_atom_ang": 1.3, "binding_energy_eV": {"r²SCAN": 403.32, "HSE06": 403.39, "PBEsol": 403.5}, "shifts": [{"from": "free HfCp(NMe2)3's N bonded to 2 C and Hf (the mean of 3 such atoms, at 402.88 eV in r²SCAN, which lie from 402.71 to 402.98)", "eV": {"r²SCAN": 0.44, "HSE06": 0.52, "PBEsol": 0.42}, "initial-state_part_in_r²SCAN_eV": 1.43, "final-state_part_in_r²SCAN_eV": -0.99}], "in_r²SCAN": {"bader_charge_without_and_with_the_hole_e": [-1.31, -1.22], "species'_gain_of_bader_electrons_with_the_hole": 0.23, "range_of_the_like_atoms'_initial-state_shifts_from_this_one_eV": [0.0, 0.33], "correction_for_the_hole's_images_already_included_eV": 2.59}}, {"line": "C 1s", "atom": "C5", "which_is": "C in C9H17HfN2, bonded to H, 2 C and Hf", "atoms_like_it_with_itself": 5, "bond_lengths_ang": {"H": [1.08], "C": [1.41, 1.42], "Hf": [2.53]}, "height_over_the_clean_face's_outermost_heavy_atom_ang": 2.8, "binding_energy_eV": {"r²SCAN": 289.97, "HSE06": 290.05, "PBEsol": 290.03}, "shifts": [{"from": "free HfCp(NMe2)3's C bonded to H, 2 C and Hf", "eV": {"r²SCAN": 0.04, "HSE06": 0.02, "PBEsol": 0.04}, "initial-state_part_in_r²SCAN_eV": 0.97, "final-state_part_in_r²SCAN_eV": -0.93}], "in_r²SCAN": {"bader_charge_without_and_with_the_hole_e": [-0.22, -1.29], "species'_gain_of_bader_electrons_with_the_hole": 0.2, "range_of_the_like_atoms'_initial-state_shifts_from_this_one_eV": [-0.2, 0.1], "correction_for_the_hole's_images_already_included_eV": 2.75}}, {"line": "C 1s", "atom": "C6", "which_is": "C in C2H6N, bonded to 3 H and N", "atoms_like_it_with_itself": 2, "bond_lengths_ang": {"H": [1.09, 1.1, 1.1], "N": [1.45]}, "height_over_the_clean_face's_outermost_heavy_atom_ang": 2.1, "binding_energy_eV": {"r²SCAN": 289.95, "HSE06": 289.95, "PBEsol": 289.96}, "shifts": [{"from": "free HfCp(NMe2)3's C bonded to 3 H and N", "eV": {"r²SCAN": -0.81, "HSE06": -0.81, "PBEsol": -0.78}, "initial-state_part_in_r²SCAN_eV": 0.17, "final-state_part_in_r²SCAN_eV": -0.98}], "in_r²SCAN": {"bader_charge_without_and_with_the_hole_e": [0.36, -0.74], "species'_gain_of_bader_electrons_with_the_hole": 0.2, "range_of_the_like_atoms'_initial-state_shifts_from_this_one_eV": [0.0, 0.28], "correction_for_the_hole's_images_already_included_eV": 2.67}}, {"line": "O 1s", "atom": "O7", "which_is": "surface O bonded to 3 Hf, and to Hf of the species", "atoms_like_it_with_itself": 2, "bond_lengths_ang": {"Hf": [2.2, 2.3, 2.37], "species Hf": [2.29]}, "height_over_the_clean_face's_outermost_heavy_atom_ang": -0.4, "binding_energy_eV": {"r²SCAN": 535.48, "HSE06": 535.47, "PBEsol": 535.65}, "shifts": [{"from": "the substrate's own line", "eV": {"r²SCAN": -0.01, "HSE06": -0.01, "PBEsol": 0.0}, "initial-state_part_in_r²SCAN_eV": 0.1, "final-state_part_in_r²SCAN_eV": -0.11}], "in_r²SCAN": {"bader_charge_without_and_with_the_hole_e": [-1.36, -0.83], "correction_for_the_hole's_images_already_included_eV": 2.45}}, {"line": "Hf 4f7/2", "atom": "Hf8", "which_is": "surface Hf bonded to 6 O, and to N of the species", "atoms_like_it_with_itself": 3, "bond_lengths_ang": {"O": [2.05, 2.09, 2.12, 2.15, 2.18, 2.3], "species N": [2.33]}, "height_over_the_clean_face's_outermost_heavy_atom_ang": -0.9, "binding_energy_eV": {"r²SCAN": 21.47, "HSE06": 21.45, "PBEsol": 21.15}, "shifts": [{"from": "the substrate's own line", "eV": {"r²SCAN": -0.1, "HSE06": -0.09, "PBEsol": -0.09}, "initial-state_part_in_r²SCAN_eV": -0.08, "final-state_part_in_r²SCAN_eV": -0.02}], "in_r²SCAN": {"bader_charge_without_and_with_the_hole_e": [2.62, 2.74], "range_of_the_like_atoms'_initial-state_shifts_from_this_one_eV": [-0.14, 0.06], "correction_for_the_hole's_images_already_included_eV": 2.42}}, {"line": "O 1s", "atom": "O9", "which_is": "surface O bonded to 2 Hf, and to Hf of the species", "atoms_like_it_with_itself": 1, "bond_lengths_ang": {"Hf": [2.07, 2.15], "species Hf": [2.0]}, "height_over_the_clean_face's_outermost_heavy_atom_ang": 0.0, "binding_energy_eV": {"r²SCAN": 535.2, "HSE06": 535.2, "PBEsol": 535.39}, "shifts": [{"from": "the substrate's own line", "eV": {"r²SCAN": -0.28, "HSE06": -0.29, "PBEsol": -0.26}, "initial-state_part_in_r²SCAN_eV": -0.35, "final-state_part_in_r²SCAN_eV": 0.07}], "in_r²SCAN": {"bader_charge_without_and_with_the_hole_e": [-1.26, -0.77], "correction_for_the_hole's_images_already_included_eV": 2.48}}], "agreement_of_the_functionals": {"shifts_whose_sign_they_agree_on": 5, "shifts_whose_sign_they_disagree_on": 0, "other_shifts_within_0.1_eV_of_zero_in_one_or_more": 5, "their_mean_span": "0.03 eV, or 9% of the shifts' mean size"}, "clean_face's_top_atoms'_binding_energies_in_r²SCAN_eV": ["O bonded to 2 Hf, 0.0 Å deep: 534.35", "Hf bonded to 6 O, 1.4 Å deep: 21.67", "O bonded to 3 Hf, 0.5 Å deep: 535.17", "Hf bonded to 7 O, 1.4 Å deep: 21.33", "O bonded to 4 Hf, 2.2 Å deep: 535.37", "O bonded to 3 Hf, 1.0 Å deep: 535.04", "O bonded to 3 Hf, 2.5 Å deep: 535.28"], "structure": {"about": "In Å, with z along the outward normal. The atoms with lines are numbered, and the rest of the species and the slab's nearest atoms follow.", "cell_ang": [[11.87, 0.0, 0.0], [-4.945, 11.033, 0.0], [0.0, 0.0, 23.0]], "atoms": ["Hf1 0.00 0.00 0.00", "N2 5.34 1.85 0.04", "C3 -0.50 3.10 0.84", "N4 -1.12 -1.94 0.04", "C5 1.57 -1.28 1.52", "C6 5.47 3.01 0.90", "O7 -1.57 0.12 -1.67", "Hf8 -0.65 2.18 -2.12", "O9 1.04 1.19 -1.22", "C 0.48 -0.87 2.33", "C 2.28 -0.13 1.13", "C 1.63 0.99 1.67", "C 0.52 0.54 2.41", "H -0.24 -1.50 2.81", "H 1.82 -2.30 1.27", "H 3.13 -0.09 0.46", "H 1.94 2.02 1.52", "H -0.18 1.15 2.97", "C -2.44 -1.70 0.65", "C -0.63 -3.20 0.60", "H -3.12 -2.54 0.47", "H -2.36 -1.55 1.74", "H -2.92 -0.81 0.23", "H 0.33 -3.49 0.17", "H -0.54 -3.17 1.69", "H -1.35 -4.01 0.38", "C 5.67 0.68 0.82", "H 6.72 0.70 1.16", "H 5.05 0.61 1.73", "H 5.55 -0.25 0.26", "H 4.83 2.90 1.80", "H 6.50 3.13 1.27", "H 5.19 3.92 0.38", "N -1.11 1.94 0.15", "C -2.53 1.95 0.51", "H -0.51 2.98 1.93", "H 0.53 3.23 0.51", "H -1.07 4.00 0.60", "H -3.08 1.17 -0.01", "H -3.00 2.92 0.27", "H -2.68 1.78 1.58", "O 0.68 3.73 -2.16", "Hf 2.09 0.31 -2.76", "Hf 5.09 1.81 -2.03", "O 0.34 1.18 -3.67", "O -2.39 2.10 -3.33", "O -1.75 4.02 -1.75", "Hf -1.23 -1.98 -2.25", "O -7.42 3.94 -1.78", "O 3.87 0.12 -1.71", "Hf -3.67 0.57 -2.66", "O -2.45 -3.56 -1.74", "O 0.88 -1.30 -1.93", "O 0.01 -3.66 -2.31", "O -5.53 0.02 -2.14", "O -3.19 -1.42 -3.09", "O -4.68 4.87 -1.26", "O -5.33 -2.52 -1.24", "Hf -6.84 -1.65 -2.14", "Hf -6.23 5.69 -2.18", "O 3.04 2.22 -3.08", "O -4.75 2.36 -2.44", "Hf -3.62 4.04 -2.70", "Hf 1.93 -3.10 -2.67", "Hf -0.54 5.52 -2.43"]}, "run_times": ["the ground state of a slab in VASP, in PBEsol and then r²SCAN and then HSE06, with its answer to a field (146 atoms): 2,781 s on 16 vCPUs (AMD EPYC).", "a core hole of a slab in VASP, in PBEsol and then r²SCAN and then HSE06, 9 runs (146 atoms): 2,125 to 3,043 s each on 16 vCPUs (AMD EPYC, Intel Xeon)."]}